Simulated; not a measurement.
{"formula": "Pt3B", "space_group": "P6_322", "property": "electric field gradients and quadrupole couplings", "method": {"name": "r²SCAN", "program": "our DFT code", "known_error": "In our tests on 74 crystals, 83 quadrupole couplings of various elements lay typically 10% from the measured ones, and within 25% four times in five, though small ones can be far off."}, "notes": ["The gradients are for atoms at rest. Vzz is the tensor's principal value of largest size. A coupling is the size of eQVzz/h, for the isotope's tabulated quadrupole moment Q (Stone, IAEA, INDC(NDS)-0833, 2021). The gradients are calculated with harder PAW data than usual, which can change the gradients at elements other than Pt by about a tenth.", "Spin–orbit coupling is left out, which can move the gradients at and beside Pt. In our tests it moved some heavy elements' by next to nothing, and Bi's in Bi₂Se₃ by over half.", "The gradient at Pt is what is left of large parts that cancel. In our repeats of gradients over 0.3 × 10²¹ V/m² that passed our other checks, our DFT code's and VASP's sizes differed by over a quarter at 3 of 36 sites of Pd and 12 of 55 of Pt."], "caution": "Some of these results are doubtful; see the notes after them.", "structure": {"cell": {"a": 5.078, "c": 4.889}, "sites": [["Pt", "6g", 0.3177, 0, 0], ["B", "2c", "1/3", "2/3", 0.25]], "relaxed_in": "r²SCAN", "starting_structure": "a calculated one from the Alexandria database"}, "values": {"sites": {"B": {"Vzz_1e21_V_per_m2": 0.04}}}, "ground_state": {"method": "r²SCAN", "program": "our DFT code", "energy_above_hull_meV_per_atom": 51, "magnetic_order": "none"}, "notes_on_the_results": {"notes": ["At Pt, a coarser mesh of k-points changes the gradient by 14%.", "By Löwdin's projections, Pt's d orbitals hold 8.94 electrons, and dxy + dx²−y² − (dxz + dyz)/2 − dz² is −0.18, with z along the axis of Vzz. These counts move charge from anions to cations, so they compare only between sites with like neighbours, and to about 0.03 electron. A positive imbalance makes Vzz more positive, but uneven p orbitals, which aren't counted, often outweigh it.", "At B, a coarser mesh of k-points may change the gradient by up to a quarter, or by 0.04 × 10²¹ V/m² where it is small.", "At B the asymmetry comes out as 0.00, and 11B's coupling and highest NQR line as 0.037 and 0.018 MHz. Only Vzz is given as a value, and it shows only that the gradient is near zero, since in a metal so small a one may be mostly the k-mesh's noise.", "The remaining notes are on the crystal's structure and ground state.", "The crystal lies 51 meV per atom above another structure of this formula, one built by analogy with a form of Be₃B, in space group P222_1."]}, "run_times": {"this_property": ["Our DFT code, r²SCAN single point with electric field gradients (8 atoms, 4,352 k-points, 800 eV cutoff): 31 s on 16 vCPUs (AMD EPYC).", "Our DFT code, r²SCAN single point with electric field gradients (8 atoms, 13×13×13 k-mesh, 800 eV cutoff): 44 s on 4 vCPUs (AMD EPYC).", "Our DFT code, r²SCAN single point (8 atoms, 10×10×10 k-mesh): 25 s on 4 vCPUs (AMD EPYC).", "Together these used 13 vCPU-minutes."]}}